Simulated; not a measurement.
{"formula": "LiZnF3", "space_group": "R3c", "property": "band gap under pressure", "method": {"name": "r²SCAN, from cells of slightly less and more volume with the shape and atoms relaxed, at 0 K", "program": "dft", "known_error": "In our tests of r²SCAN on nine mostly stiff crystals without moments, the gap's dE/d ln V was on average 1.0 eV from the measured one and its dE/dP 7 meV per GPa, though a soft crystal's error per GPa can be many times that."}, "notes": ["The remaining notes are on the crystal's structure and ground state.", "The gap of a halide in r²SCAN is typically 25 to 35% too narrow, by our tests."], "values": {"gap_slope_with_pressure_meV_per_GPa": 37.5, "gap_slope_with_log_volume_eV": -3.04, "least_direct_gap_slope_with_log_volume_eV": -3.04, "hydrostatic_bulk_modulus_GPa": 81.1}, "structure": {"cell": {"a": 5.065, "c": 13.77}, "sites": [["Li", "6a", 0, 0, 0], ["Zn", "6a", 0, 0, 0.2069], ["F", "18b", 0.0021, 0.3092, 0.1071]], "relaxed_in": "r²SCAN", "starting_structure": "a calculated one, made by putting other elements into a structure from the Materials Project or the Crystallography Open Database and relaxing it with the learned potential PET-OMat"}, "ground_state": {"method": "r²SCAN", "program": "dft", "energy_above_hull_meV_per_atom": 6, "band_gap_eV": 5.23, "magnetic_order": "none"}, "notes_on_the_results": {"notes": ["With 2% less and more volume (steps of 0.02 in ln V), and the shape and atoms relaxed, the pressure changes by +1.68 and −1.56 GPa, which is a bulk modulus of 81.1 GPa. Each 1% of volume changes a by 0.31% and c by 0.38%.", "The r²SCAN gap changes by +61 meV when squeezed and by −61 meV when stretched, so dE/d ln V is −3.04 eV and dE/dP is 37.5 meV per GPa.", "The gap stays direct, so the least direct gap has nearly the same slope."]}, "run_times": {"this_property": ["r²SCAN relaxation in a fixed cell, 5 runs (10 atoms, 432 k-points): from 4 s (2 steps) to 9 s (4 steps) on 16 vCPUs, summing to 35 s.", "r²SCAN single point with band energies, 3 runs (10 atoms, 108 k-points, bands at 32 k-points): 8 to 9 s each on 4 vCPUs (Intel Xeon), summing to 26 s.", "Together these used 11 vCPU-minutes."]}}